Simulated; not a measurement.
{"material": "amorphous SiO₂/largely crystalline HfO₂ with an oxide layer of 75% Ce and 25% Eu", "family": "dipole layers between amorphous silica and largely crystalline hafnia", "design": {"dopant": "Eu", "codopant": "Ce", "share": 75}, "added_cations_1e14_per_cm2": {"Ce": 5.44, "Eu": 1.81}, "method": "Learned potentials made this structure. NEP89 quenched the two films, and PET-MAD relaxed them, and then, with every mass set to 25 u, melted the middle of the stack at 5000 K, held it at 3200 K for 4.5 ps, cooled it to 1400 K in 9 ps and then to 100 K, and relaxed it. r²SCAN in VASP at 420 eV (PAW, Γ point, dipole correction) then relaxed it for up to 12 steps, towards 0.12 eV/Å. Atoms tagged 0 stayed where the potentials put them, and those tagged 2 moved as one body. A threshold shift is the vacuum step of a blank, which is the same stack with a layer of HfO₂, less this stack's. The learned potential is poor for open 4f shells, so it melted Y in place of Eu, and only the DFT relaxation tells the two apart. There Eu is trivalent, with its 4f electrons held in the core, so their levels are left out of the gap. Our DFT code has no PAW file of Eu, Gd or Yb with 4f in the core, so VASP calculated these cells. The undoped ones are our DFT code's.", "check_against_measurements": "This method missed its check: for six elements, differences between mean shifts were 0.32 V off, where 0.25 was allowed and predicting no change gives 0.44. That supports a large change's direction, and not its size. The other quantities are unchecked. No measured shift was compared for Ce. No measured shift was compared for Eu.", "limits": "There is no silicon channel, gate metal or fixed charge, and the layer was put at the interface by hand. The potentials have no explicit long-range electrostatics. PET-MAD's energies favour large dipoles more than r²SCAN's do, so it probably exaggerates differences between layers. The slab's free faces can set its gap. The melt's height is fixed by an assumed volume for each oxide, which the added thickness mostly repeats.", "note": "This is one small glass. Its step scatters from glass to glass by 0.6 to 1.2 V, depending on the layer, so only the mean of many is a prediction. A state's shares are of its weight inside VASP's PAW spheres, and another division would give other shares.", "zero_of_the_shifts": "The blank only adds HfO₂ to HfO₂, which should shift nothing, yet its vacuum step lies 0.26 ± 0.05 V from that of the stack with no layer, for an unknown cause. So the zero of these shifts is unsure by about that much, and those from the blank were mostly more negative than the measured ones.", "threshold_shift_of_all_cells_V": {"mean": -0.483, "standard_error": 0.062, "cells": 123, "mean_from_the_stack_with_no_layer": -0.203}, "r2SCAN": {"vacuum_step_hafnia_less_silica_eV": -1.847, "slab_gap_eV": 1.519, "highest_filled_state_shares": {"O": 0.88, "Si": 0.01, "Hf": 0.04, "Ce": 0.01, "Eu": 0.06}, "lowest_empty_state_shares": {"O": 0.0, "Si": 0.0, "Hf": 0.0, "Ce": 1.0, "Eu": 0.0}, "threshold_shift_V": 0.167, "largest_force_left_eV_per_angstrom": 0.2, "dopants": {"Ce": {"effective_coordination_number": 4.37, "oxygen_bond_angstrom": 2.184, "share_of_its_oxygens_on_Si": 0.7, "share_of_its_oxygens_on_Hf": 0.22}, "Eu": {"effective_coordination_number": 5.18, "oxygen_bond_angstrom": 2.282, "share_of_its_oxygens_on_Si": 0.58, "share_of_its_oxygens_on_Hf": 0.42}}, "Si_O_Si_bridges": 35, "oxygens_on_one_Si": 26, "O_O_bonds": 0}, "structure_from_the_learned_potentials": {"cell_angstrom": [10.5, 10.5, 30.0], "elements": "O O Si O O Si O Si Si O O O Si O O O O O O O O O O Si O O O O O Si Si O Si Si O O O O Si O O O O Si Si O Si Si Si O O Si Si O Si O O O Si O O O Si O Si O O Si O O O Si O O Hf O O O Hf O Hf O O O O O O Hf O O Hf O O O O O Hf O Hf O Hf O Hf O Hf Hf O Hf Hf Hf O Hf O O Hf O O Hf O Hf O Hf O O O O O O O O Hf Hf O Hf O O O O Hf O Hf O O O O Ce Ce Eu O O O O O O Ce O O O O Eu O Ce O Ce Ce O O", "tags": "10111001000001111011110001100110010111100010001010000010110100100001101012122121121112211211112112221122221222212121212211221221111211122221121211111111111111111111111", "positions_angstrom": [[9.504, 7.052, 13.252], [4.267, 9.809, 9.032], [4.778, 10.024, 14.163], [0.972, 7.697, 17.619], [2.253, 9.267, 10.592], [1.011, 0.326, 6.984], [6.202, 9.382, 7.111], [4.273, 7.616, 19.479], [4.406, 6.244, 7.453], [1.91, 1.123, 5.883], [3.037, 5.492, 7.844], [6.726, 3.792, 5.423], [10.164, 8.204, 6.872], [1.197, 6.535, 10.077], [4.735, 7.65, 17.979], [5.794, 0.006, 15.265], [8.358, 1.979, 15.056], [7.624, 4.59, 7.842], [5.303, 7.059, 11.531], [10.132, 9.238, 11.901], [6.211, 2.355, 13.565], [5.797, 4.671, 15.826], [8.337, 10.475, 8.102], [10.288, 6.881, 9.413], [7.386, 8.302, 9.15], [1.811, 3.994, 9.573], [7.66, 8.596, 12.128], [5.408, 3.419, 7.705], [9.9, 5.67, 8.407], [2.408, 1.573, 14.274], [4.506, 5.746, 12.034], [10.489, 1.35, 7.69], [3.357, 1.663, 6.41], [1.726, 5.152, 10.729], [8.288, 2.269, 6.77], [10.001, 6.182, 16.097], [3.222, 5.55, 11.109], [1.114, 1.136, 13.447], [9.144, 7.963, 11.971], [9.252, 4.658, 5.92], [2.946, 2.609, 7.691], [0.332, 9.541, 6.258], [1.505, 4.784, 15.047], [2.288, 4.052, 8.019], [7.985, 3.82, 6.451], [8.599, 2.178, 9.406], [7.606, 2.408, 10.65], [4.647, 9.438, 7.49], [2.813, 10.396, 9.59], [0.233, 6.815, 6.236], [1.908, 10.267, 8.208], [6.268, 4.406, 8.695], [8.918, 1.454, 8.008], [4.84, 5.424, 6.087], [3.392, 7.34, 14.397], [10.433, 8.205, 8.486], [8.309, 2.69, 12.118], [6.639, 3.686, 10.103], [7.622, 9.087, 7.765], [9.239, 7.045, 10.629], [4.16, 0.255, 6.637], [5.475, 5.844, 8.662], [7.74, 2.821, 13.72], [4.175, 7.852, 7.243], [10.364, 5.351, 6.875], [8.543, 8.26, 6.712], [1.026, 4.237, 7.018], [9.02, 2.14, 16.537], [4.005, 6.019, 13.608], [4.233, 2.712, 5.493], [6.538, 1.191, 10.805], [5.255, 3.833, 6.108], [0.205, 0.637, 20.927], [6.65, 0.638, 24.516], [6.711, 2.366, 20.472], [6.653, 4.138, 24.526], [1.399, 0.636, 24.517], [0.595, 5.354, 18.684], [2.694, 9.379, 24.148], [3.353, 2.699, 13.593], [6.977, 5.758, 20.248], [9.42, 2.386, 22.757], [2.862, 2.234, 18.754], [2.786, 4.061, 20.557], [5.543, 0.618, 20.976], [9.091, 7.638, 24.569], [6.698, 5.885, 22.565], [4.196, 4.189, 19.029], [10.167, 1.007, 16.81], [6.695, 9.388, 22.559], [1.525, 5.748, 20.47], [0.83, 10.163, 18.699], [5.82, 5.331, 18.723], [8.543, 9.489, 18.705], [6.699, 2.394, 22.562], [5.922, 9.918, 18.775], [1.478, 5.912, 16.799], [1.447, 5.882, 22.565], [2.697, 2.382, 24.15], [6.651, 7.639, 24.518], [7.072, 9.402, 20.323], [8.057, 0.758, 20.5], [7.946, 9.385, 24.143], [4.167, 9.381, 22.757], [0.033, 0.636, 23.043], [7.947, 2.384, 24.147], [0.222, 4.117, 20.888], [7.947, 5.885, 24.15], [2.695, 5.88, 24.152], [0.032, 7.635, 23.044], [3.84, 7.632, 24.575], [1.752, 1.158, 17.441], [3.845, 4.13, 24.577], [3.362, 0.035, 17.528], [5.281, 7.632, 23.047], [0.667, 7.636, 20.763], [4.169, 5.882, 22.764], [9.531, 0.667, 19.064], [1.398, 7.632, 24.52], [0.036, 4.135, 23.047], [5.555, 4.134, 20.961], [1.578, 9.51, 20.459], [9.091, 0.632, 24.568], [9.418, 9.386, 22.751], [8.075, 3.893, 20.312], [3.839, 0.627, 24.57], [1.449, 2.392, 22.563], [3.09, 4.594, 17.396], [8.412, 5.643, 18.543], [3.307, 6.309, 19.707], [4.261, 0.585, 19.242], [5.286, 4.134, 23.051], [3.232, 0.131, 14.32], [1.659, 2.386, 20.494], [3.409, 8.957, 19.858], [4.171, 2.385, 22.763], [1.445, 9.383, 22.561], [9.094, 4.133, 24.57], [5.28, 0.632, 23.045], [2.789, 0.698, 20.722], [9.559, 3.998, 18.91], [1.402, 4.135, 24.525], [5.451, 7.575, 20.682], [9.419, 5.885, 22.76], [5.336, 2.392, 18.993], [7.546, 5.431, 16.26], [6.108, 8.917, 10.862], [5.867, 8.943, 16.77], [0.829, 4.736, 12.003], [7.967, 7.564, 20.287], [0.359, 2.357, 18.903], [2.14, 7.932, 13.598], [7.59, 7.554, 16.655], [8.214, 4.34, 14.15], [1.547, 9.708, 12.495], [4.608, 8.416, 14.612], [2.228, 2.139, 15.778], [8.254, 2.014, 18.067], [5.159, 4.291, 12.137], [3.726, 4.284, 15.217], [5.003, 10.181, 12.558], [4.806, 2.172, 11.903], [3.165, 1.19, 10.504], [10.336, 5.236, 13.858], [9.502, 7.602, 18.068], [9.439, 3.708, 16.801], [3.061, 6.718, 15.826]]}, "structure_after_r2SCAN": {"cell_angstrom": [10.5, 10.5, 30.0], "elements": "O O Si O O Si O Si Si O O O Si O O O O O O O O O O Si O O O O O Si Si O Si Si O O O O Si O O O O Si Si O Si Si Si O O Si Si O Si O O O Si O O O Si O Si O O Si O O O Si O O Hf O O O Hf O Hf O O O O O O Hf O O Hf O O O O O Hf O Hf O Hf O Hf O Hf Hf O Hf Hf Hf O Hf O O Hf O O Hf O Hf O Hf O O O O O O O O Hf Hf O Hf O O O O Hf O Hf O O O O Ce Ce Eu O O O O O O Ce O O O O Eu O Ce O Ce Ce O O", "tags": "10111001000001111011110001100110010111100010001010000010110100100001101012122121121112211211112112221122221222212121212211221221111211122221121211111111111111111111111", "positions_angstrom": [[9.41, 6.929, 13.198], [4.267, 9.809, 9.032], [4.656, 9.925, 14.051], [0.952, 7.381, 17.622], [2.272, 9.112, 10.541], [1.011, 0.326, 6.984], [6.202, 9.382, 7.111], [4.147, 7.304, 19.219], [4.406, 6.244, 7.453], [1.91, 1.123, 5.883], [3.037, 5.492, 7.844], [6.726, 3.792, 5.423], [10.164, 8.204, 6.872], [1.177, 6.518, 10.118], [4.718, 7.334, 17.752], [5.651, -0.074, 15.163], [8.222, 1.782, 14.883], [7.624, 4.59, 7.842], [5.249, 6.95, 11.456], [9.992, 9.139, 11.812], [6.027, 2.179, 13.473], [5.655, 4.076, 15.842], [8.337, 10.475, 8.102], [10.288, 6.881, 9.413], [7.386, 8.302, 9.15], [1.772, 3.964, 9.557], [7.534, 8.46, 12.145], [5.408, 3.419, 7.705], [9.9, 5.67, 8.407], [2.226, 1.416, 14.092], [4.481, 5.649, 12.001], [10.489, 1.35, 7.69], [3.357, 1.663, 6.41], [1.65, 5.091, 10.733], [8.288, 2.269, 6.77], [9.959, 5.984, 16.023], [3.162, 5.401, 11.143], [0.896, 0.965, 13.34], [9.019, 7.852, 11.936], [9.252, 4.658, 5.92], [2.946, 2.609, 7.691], [0.332, 9.541, 6.258], [1.385, 4.602, 14.908], [2.288, 4.052, 8.019], [7.985, 3.82, 6.451], [8.599, 2.178, 9.406], [7.532, 2.357, 10.591], [4.647, 9.438, 7.49], [2.778, 10.298, 9.585], [0.233, 6.815, 6.236], [1.908, 10.267, 8.208], [6.268, 4.406, 8.695], [8.918, 1.454, 8.008], [4.84, 5.424, 6.087], [3.283, 7.212, 14.333], [10.433, 8.205, 8.486], [8.177, 2.592, 12.085], [6.598, 3.662, 10.092], [7.622, 9.087, 7.765], [9.172, 6.97, 10.579], [4.16, 0.255, 6.637], [5.475, 5.844, 8.662], [7.547, 2.683, 13.643], [4.175, 7.852, 7.243], [10.364, 5.351, 6.875], [8.543, 8.26, 6.712], [1.026, 4.237, 7.018], [8.882, 1.894, 16.364], [4.0, 5.936, 13.571], [4.233, 2.712, 5.493], [6.45, 1.143, 10.673], [5.255, 3.833, 6.108], [0.035, 0.277, 20.669], [6.479, 0.295, 24.247], [6.563, 2.029, 20.221], [6.482, 3.794, 24.256], [1.228, 0.293, 24.247], [0.491, 5.005, 18.492], [2.524, 9.035, 23.878], [3.13, 2.529, 13.347], [6.849, 5.44, 20.039], [9.25, 2.043, 22.488], [2.704, 1.92, 18.53], [2.637, 3.731, 20.307], [5.366, 0.312, 20.731], [8.921, 7.295, 24.299], [6.528, 5.541, 22.295], [4.082, 3.84, 18.815], [10.014, 0.738, 16.581], [6.524, 9.045, 22.29], [1.424, 5.431, 20.231], [0.648, 9.849, 18.445], [5.746, 4.968, 18.481], [8.342, 9.188, 18.417], [6.528, 2.051, 22.293], [5.748, 9.634, 18.593], [1.42, 5.647, 16.69], [1.276, 5.539, 22.295], [2.526, 2.039, 23.881], [6.48, 7.296, 24.248], [6.908, 9.089, 20.108], [7.892, 0.428, 20.261], [7.776, 9.041, 23.873], [3.996, 9.037, 22.488], [-0.138, 0.293, 22.773], [7.777, 2.041, 23.877], [0.083, 3.793, 20.65], [7.776, 5.542, 23.88], [2.525, 5.536, 23.882], [-0.139, 7.292, 22.774], [3.67, 7.289, 24.305], [1.589, 0.857, 17.22], [3.674, 3.787, 24.307], [3.182, -0.262, 17.286], [5.11, 7.289, 22.777], [0.515, 7.298, 20.525], [3.999, 5.539, 22.494], [9.361, 0.335, 18.83], [1.228, 7.288, 24.25], [-0.135, 3.792, 22.778], [5.387, 3.801, 20.696], [1.414, 9.162, 20.18], [8.921, 0.289, 24.298], [9.248, 9.043, 22.482], [7.916, 3.558, 20.113], [3.669, 0.284, 24.3], [1.279, 2.049, 22.294], [2.978, 4.308, 17.217], [8.322, 5.343, 18.423], [3.193, 5.984, 19.454], [4.081, 0.267, 19.007], [5.115, 3.791, 22.781], [3.092, 0.001, 14.114], [1.514, 2.057, 20.252], [3.248, 8.63, 19.58], [4.001, 2.041, 22.494], [1.274, 9.04, 22.291], [8.924, 3.79, 24.301], [5.11, 0.289, 22.775], [2.605, 0.352, 20.465], [9.449, 3.694, 18.772], [1.232, 3.792, 24.255], [5.286, 7.252, 20.454], [9.249, 5.542, 22.491], [5.185, 2.054, 18.754], [7.285, 5.038, 16.304], [6.033, 8.84, 10.812], [5.898, 8.723, 16.585], [0.707, 4.659, 11.964], [7.796, 7.268, 20.074], [0.196, 2.027, 18.691], [2.033, 7.775, 13.516], [7.516, 7.165, 16.478], [7.971, 4.2, 14.12], [1.411, 9.538, 12.408], [4.47, 8.325, 14.508], [2.092, 1.937, 15.614], [8.102, 1.729, 17.871], [5.154, 4.208, 12.153], [3.633, 4.051, 15.004], [4.949, 10.066, 12.455], [4.696, 2.092, 11.76], [3.042, 1.085, 10.523], [10.153, 5.071, 13.816], [9.412, 7.298, 17.853], [9.314, 3.454, 16.652], [2.946, 6.543, 15.734]]}, "run_times": ["melt and quench of 2 cells with the learned potential PET-MAD, 64 runs (167 atoms): 2,068 to 5,262 s each on 4 vCPUs (AMD EPYC, Intel Xeon).", "r²SCAN relaxation in VASP, 128 runs (167 atoms): 1,281 to 13,931 s each on 16 vCPUs (AMD EPYC, Intel Xeon).", "HSE06 single point in VASP, 4 runs (167 atoms): 1,666 to 3,541 s each on 16 vCPUs (AMD EPYC, Intel Xeon)."]}